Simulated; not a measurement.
{"guest": "Sb", "face": "Ta(110)", "about": "Sb in place of Ta, from the face inwards. That bears on whether it gathers at the face of a growing film of Ta, or is buried in it.", "method": "Plane-wave PAW DFT in VASP 6.6.1, with its usual datasets at 450 eV. rev-vdW-DF2 made the structures, from the proposals of the learned potential PET-MAD. RPBE, BEEF-vdW and r²SCAN+rVV10 are single points on those, with all lengths scaled to each one's own lattice. The face is an ideal one, in a small cell with no other defect, and energies are electronic unless they say otherwise. The slab is Ta48, 11.6 Å thick with its lowest 16 atoms held, in a cell of 0.62 nm² by 25.2 Å. Its k-mesh is 3×3 for structures and 4×4 shifted for energies, which are extrapolated from a Gaussian smearing of 0.2 eV, and have a dipole correction. The slab's runs have no spin, and each state was tested for a magnet from one start in rev-vdW-DF2. Against rev-vdW-DF2's, lengths are +1.2% in RPBE, +0.7% in BEEF-vdW, +0.1% in r²SCAN+rVV10. The guest is counted from SbH3 less 3/2 H2, in the gas, and the atom that it replaces from solid Ta.", "search": "One Ta atom was replaced in each of 3 of its planes. At each site, PET-MAD relaxed 32 starts up to 1.5 Å off the site, and DFT the lowest one or two that stayed within 2.4 Å of it and left the other atoms on theirs. Any structure in which whole planes of the film had slid was set aside, even if lower, since these values are for the unfaulted film. The guest may be lower between the atoms, on top of the face, or where a neighbour has filled the site, none of which is sought here, and nor is any barrier.", "known_errors": ["Our check against measurements, mostly quoted ones, had only lone atoms in pure metals, with no halogen and only two on a lattice site. It added the interstitials' zero-point energies. For the deepest H's energy against the enthalpy of solution in the bulk, in 14 cases (H), rev-vdW-DF2 was off by a mean 0.11 eV (24% of their mean size), and by 21% in the changes between them, which met our mark. The first figure is 42% in RPBE, 52% in BEEF-vdW and 23% in r²SCAN+rVV10. For the face's state against the deepest, beside the enthalpy of segregation, in 15 cases (C, S, Si and H), rev-vdW-DF2 was off by a mean 0.29 eV (23% of their mean size), and by 56% in the changes between them, which missed our mark. The first figure is 25% in RPBE, 25% in BEEF-vdW and 30% in r²SCAN+rVV10. Those on a lattice site were off by 0.70 eV (50%) and 0.75 eV (79%), against measurements that we had marked beforehand as weak.", "In random samples, the differences between a case's states and tops moved by a mean 0.01 eV (1% of their mean size) and at most 0.10 eV, in 174 cases, with two more k-points each way in rev-vdW-DF2. Lone atoms' formation energies then moved by a mean 0.01 eV (1% of their mean size) and at most 0.14 eV, in 171 cases. The Bader charges' grid wasn't tested.", "Our DFT code, a second code with its own datasets, differed on the energies between states and tops by a mean 0.02 eV (1% of their mean size) and at most 0.14 eV, in 122 cases, and in r²SCAN+rVV10 by a mean 0.02 eV (1% of their mean size) and at most 0.15 eV, in 122 cases. It didn't repeat the formation energies.", "On lattice sites, a larger slab moved those differences in rev-vdW-DF2 by a mean 0.11 eV (13% of their mean size) and at most 0.53 eV, in 18 cases, and the formation energies by a mean 0.09 eV (5% of their mean size) and at most 0.59 eV, in 20 cases.", "Between the atoms, a larger slab moved those differences in rev-vdW-DF2 by a mean 0.08 eV (4% of their mean size) and at most 0.37 eV, in 9 cases, and the formation energies by a mean 0.05 eV (4% of their mean size) and at most 0.20 eV, in 9 cases.", "With three times the starts, on the same potential, 1 of 119 states and 1 of 15 tops were new or over 0.05 eV lower."], "sites": [{"site_under_the_outermost_atoms_Å": 0.0, "the_guest_lies": "in the site", "formation_energy_eV": {"rev-vdW-DF2": -3.2, "RPBE": -2.7, "BEEF-vdW": -3.05, "r²SCAN+rVV10": -3.45, "range": "0.75 eV, 24% of their mean size", "signs": "agree"}, "energy_over_that_at_4.6_Å_eV": {"rev-vdW-DF2": -1.55, "RPBE": -1.57, "BEEF-vdW": -1.58, "r²SCAN+rVV10": -1.6, "range": "0.05 eV, 3% of their mean size", "signs": "agree"}, "in_rev-vdW-DF2": {"move_off_the_site_Å": 0.36, "height_over_the_clean_face's_outermost_atoms_Å": 0.36, "nearest_neighbours_Å": {"Ta": [3.0, 3.0, 3.0, 3.0, 3.09, 3.1, 3.25, 3.25, 3.51, 3.51]}, "bader_charge_e": -0.75, "largest_move_of_a_film_atom_Å": 0.12, "it_and_its_neighbours_Å": "Sb 0.00 0.00 0.36; Ta -2.80 -1.00 -0.03; Ta 0.01 2.97 -0.03; Ta -0.01 -2.97 -0.03; Ta 2.80 1.00 -0.03; Ta -1.34 0.95 -2.26; Ta 1.34 -0.95 -2.26; Ta -2.64 1.86 0.04; Ta 2.64 -1.87 0.04; Ta -1.36 -1.93 -2.23; Ta 1.36 1.92 -2.23"}}, {"site_under_the_outermost_atoms_Å": 2.2, "the_guest_lies": "in the site", "formation_energy_eV": {"rev-vdW-DF2": -1.12, "RPBE": -0.6, "BEEF-vdW": -0.94, "r²SCAN+rVV10": -1.29, "range": "0.69 eV, 70% of their mean size", "signs": "agree"}, "energy_over_that_at_4.6_Å_eV": {"rev-vdW-DF2": 0.54, "RPBE": 0.54, "BEEF-vdW": 0.53, "r²SCAN+rVV10": 0.55, "range": "0.02 eV, 4% of their mean size", "signs": "agree"}, "in_rev-vdW-DF2": {"move_off_the_site_Å": 0.08, "height_over_the_clean_face's_outermost_atoms_Å": -2.32, "nearest_neighbours_Å": {"Ta": [2.89, 2.89, 2.91, 2.91, 2.91, 2.91, 2.91, 2.91, 3.23, 3.23, 3.27, 3.27, 3.34, 3.34]}, "bader_charge_e": -0.74, "largest_move_of_a_film_atom_Å": 0.1, "it_and_its_neighbours_Å": "Sb 0.00 0.00 -2.32; Ta -1.39 0.99 -4.66; Ta 1.39 -0.98 -4.66; Ta 0.00 2.90 -2.20; Ta 2.74 0.97 -2.20; Ta 0.00 -2.90 -2.20; Ta -2.74 -0.97 -2.20; Ta 1.39 -0.98 0.05; Ta -1.39 0.98 0.05; Ta -1.34 -1.90 -4.56; Ta 1.34 1.90 -4.56; Ta -2.67 1.89 -2.24; Ta 2.67 -1.89 -2.24; Ta -1.36 -1.92 0.04; Ta 1.36 1.92 0.04"}}, {"site_under_the_outermost_atoms_Å": 4.6, "the_guest_lies": "in the site", "formation_energy_eV": {"rev-vdW-DF2": -1.65, "RPBE": -1.14, "BEEF-vdW": -1.47, "r²SCAN+rVV10": -1.85, "range": "0.71 eV, 46% of their mean size", "signs": "agree"}, "in_rev-vdW-DF2": {"move_off_the_site_Å": 0.01, "height_over_the_clean_face's_outermost_atoms_Å": -4.57, "nearest_neighbours_Å": {"Ta": [2.93, 2.93, 2.93, 2.93, 2.94, 2.94, 2.95, 2.95, 3.27, 3.27, 3.31, 3.31, 3.32, 3.32]}, "bader_charge_e": -0.81, "largest_move_of_a_film_atom_Å": 0.11, "it_and_its_neighbours_Å": "Sb 0.00 0.00 -4.57; Ta 0.00 2.93 -4.56; Ta 2.76 0.97 -4.56; Ta -2.76 -0.97 -4.56; Ta 0.00 -2.93 -4.56; Ta -1.37 0.97 -6.98; Ta 1.37 -0.97 -6.98; Ta 1.37 -0.97 -2.14; Ta -1.37 0.97 -2.14; Ta -2.67 1.89 -4.56; Ta 2.67 -1.89 -4.56; Ta 1.35 1.90 -2.22; Ta -1.35 -1.91 -2.22; Ta 1.35 1.92 -6.92; Ta -1.36 -1.92 -6.92"}}], "run_times": ["rev-vdW-DF2 single points on a crystal at several volumes in VASP (1 atoms): 398 s on 16 vCPUs (AMD EPYC).", "RPBE single points on a crystal at several volumes in VASP (1 atoms): 25 s on 16 vCPUs (AMD EPYC).", "BEEF-vdW single points on a crystal at several volumes in VASP (1 atoms): 386 s on 16 vCPUs (AMD EPYC).", "r²SCAN+rVV10 single points on a crystal at several volumes in VASP (1 atoms): 97 s on 16 vCPUs (AMD EPYC).", "a search with the learned potential PET-MAD, 4 runs (48 atoms): 24 to 54 s each on 16 vCPUs (AMD EPYC, Intel Xeon).", "rev-vdW-DF2 relaxation of a slab in VASP, with the learned potential PET-MAD choosing the steps, 5 runs (48 atoms): 746 to 841 s each on 16 vCPUs (AMD EPYC, Intel Xeon).", "rev-vdW-DF2 single point on a slab in VASP, with Bader's charges by critic2, 4 runs (48 atoms): 324 to 613 s each on 16 vCPUs (AMD EPYC, Intel Xeon).", "RPBE, BEEF-vdW and r²SCAN+rVV10 single points on a slab in VASP, 4 runs (48 atoms): 1,255 to 2,842 s each on 16 vCPUs (AMD EPYC).", "rev-vdW-DF2 test for spin in VASP, 4 runs (48 atoms): 853 to 1,242 s each on 16 vCPUs (AMD EPYC, Intel Xeon).", "rev-vdW-DF2 relaxation of a molecule, and its single points in four functionals, in VASP, 2 runs (2 to 4 atoms): 132 to 213 s each on 16 vCPUs (AMD EPYC)."]}